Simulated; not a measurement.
{"formula": "Sr3Sn2MoO9", "space_group": "C2/m", "property": "lattice thermal conductivity", "of": {"temperature_K": 300}, "method": {"name": "harmonic phonons by finite displacements in r²SCAN+U", "program": "Our DFT code for the forces and phonopy 4.13 for the interpolation, with our own scripts for the force constants and sums", "known_error": "In our tests of r²SCAN, 11 of 136 crystals with a measured structure had an imaginary mode, and in 7 crystals whose lowest mode was at 20i to 73i cm⁻¹, VASP's lay within 9 cm⁻¹ of it."}, "notes": ["Wavevectors q are in the reciprocal axes of the conventional cell.", "The values leave out spin–orbit coupling.", "The remaining notes are on the crystal's structure and ground state.", "The gap in r²SCAN+U may be too narrow, but a U on Mo or W can also open a gap in a crystal that is really a metal.", "r²SCAN+U can choose the wrong magnetic order, or give one to a crystal that really has none.", "With a U, an order of the d orbitals can distort a crystal far more than it really does."], "caution": "Some of these results are doubtful; see the notes after them.", "values": {"conductivity_W_per_m_K": null}, "structure": {"cell": {"a": 9.942, "b": 5.701, "c": 7.032, "beta": 90.5}, "sites": [["Sr", "2a", 0, 0, 0], ["Sr", "4i", 0.3337, 0, 0.6717], ["Sn", "4i", 0.3367, 0, 0.1692], ["Mo", "2c", 0, 0, 0.5], ["O", "2b", 0, 0.5, 0], ["O", "4e", 0.25, 0.25, 0], ["O", "4i", 0.1865, 0, 0.361], ["O", "8j", 0.0637, 0.2464, 0.6798]], "relaxed_in": "r²SCAN+U (U = 2.7 eV on Mo)", "starting_structure": "a calculated one from the Alexandria database"}, "ground_state": {"method": "r²SCAN+U", "program": "our DFT code", "energy_above_hull_meV_per_atom": 42, "magnetic_order": "antiferromagnetic"}, "notes_on_the_results": {"notes": ["No conductivity was calculated, since the Boltzmann equation needs every phonon to be real.", "There are imaginary modes at 6 of the 6 wavevectors that were calculated. The lowest calculated mode is 140i cm⁻¹ at q = (0, 0, 1/2). It has 99% of its kinetic energy on O. O moves furthest. So the crystal would distort at 0 K, unless zero-point motion prevents it. Heat can make such a structure stable, which harmonic phonons can't show.", "Its d or f orbitals are ordered, and how its modes split depends on which of their states the search found.", "The remaining notes are on the crystal's structure and ground state.", "The crystal's relaxation began in space group P-3m1 with 15 atoms in the primitive cell, and didn't keep that symmetry."]}, "run_times": {"this_property": ["Our DFT code, r²SCAN+U single point, 131 runs (spin-polarised): from 35 s (30 atoms, 64 k-points) to 2.6 min (60 atoms, 32 k-points) on 16 vCPUs (AMD EPYC), summing to 2.8 h.", "Our DFT code, PBEsol+U single point, 2 runs (30 atoms, 24 k-points, spin-polarised): 18 to 19 s each on 4 vCPUs (AMD EPYC).", "Our DFT code, PBEsol+U single point (30 atoms, 108 k-points, spin-polarised): 30 s on 16 vCPUs (AMD EPYC).", "Our DFT code, PBEsol+U search for the lowest filling of the orbitals (30 atoms, 9 k-points, spin-polarised, light settings): 84 s on 4 vCPUs (AMD EPYC).", "Our DFT code, PBEsol+U relaxation (30 atoms, 24 k-points, spin-polarised, 8 steps): 22 s on 16 vCPUs (AMD EPYC).", "Our DFT code, PBEsol+U single point with band energies, 2 runs (30 atoms, 108 k-points, spin-polarised): 35 s (bands at 35 k-points) and 52 s (bands at 75 k-points) on 16 vCPUs (AMD EPYC).", "Our DFT code, PBEsol+U DFPT permittivity and Born charges with their ground state (30 atoms, 45 k-points, further k-points of its own for the field's response, spin-polarised): 2.1 min on 16 vCPUs (AMD EPYC).", "phonopy, phonon spectrum and thermal properties from given force constants (15 atoms): 10 s on 4 vCPUs (Intel Xeon).", "phonopy, phonon density of states from given force constants (15 atoms): 5 s on 4 vCPUs (Intel Xeon).", "Together these used 47 vCPU-hours."]}}